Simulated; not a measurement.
{"formula": "ScZrGaAl", "space_group": "P2/m", "property": "orbital make-up of the electronic states", "method": {"name": "r²SCAN, with Löwdin's projections of the states", "program": "our DFT code", "known_error": "In our tests on 61 crystals, our DFT code and VASP agreed within 0.05 eV on a centre and 1 point on a share nine times in ten, but another choice of orbitals often changes a share by 10 to 60% of itself, and typically moves a centre by 0.1 eV, or by 0.3 for an early metal's d and 0.7 for a metal's p."}, "notes": ["Our DFT code projects the states on free atoms' orbitals, made orthogonal by Löwdin's method, and our own script averages over energy, so counts and shares are approximate.", "A shell's centre is the mean energy of the middle 80% of its filled states, over all its element's atoms, and its marks are the means around their 10% and 90% points. Its count includes its share of the bonds, so a formally empty shell has one too.", "Energies are from the Fermi level, and states are counted down to −17 eV. A shell may have gaps between its marks, so its centre is a mean and needn't be a level. Weight in a distant band can pull a mark far out, and the centre too.", "Densities of states are of both spins, and are converged to about 5%, except beside narrow peaks and in dips. Those at the Fermi level are averaged over about 0.1 eV, so beside a steep edge they take in its tail.", "The rest of the states lies in shells that aren't named, such as most elements' outer s, or in no orbital, as between the atoms. Most metals' empty p shells aren't projected on, so their neighbours' counts and shares take in part of that weight.", "The d shell of Sc is wide enough to take in part of the neighbours' states, so its weight in the filled states and at the Fermi level can be too high."], "caution": "The crystal's structure or ground state is in some doubt; see the notes after the results.", "values": {"filled_shells": {"Sc 3d": {"electrons_per_atom": 1.9, "centre_eV": -1.69, "lower_mark_eV": -5.0, "upper_mark_eV": -0.2}, "Zr 4d": {"electrons_per_atom": 3.2, "centre_eV": -1.83, "lower_mark_eV": -5.0, "upper_mark_eV": -0.3}, "Ga 4s": {"electrons_per_atom": 1.1, "centre_eV": -6.67, "lower_mark_eV": -8.5, "upper_mark_eV": -3.6}, "Ga 4p": {"electrons_per_atom": 2.3, "centre_eV": -2.65, "lower_mark_eV": -6.2, "upper_mark_eV": -0.9}, "Al 3p": {"electrons_per_atom": 2.3, "centre_eV": -2.65, "lower_mark_eV": -6.2, "upper_mark_eV": -0.8}}, "states_at_the_fermi_level_per_eV_per_atom": 0.56, "mean_states_per_eV_per_atom_in_ranges_from_the_fermi_level": {"−1.5 to 0 eV": 0.64, "−0.3 to 0 eV": 0.65, "0 to 0.3 eV": 0.56, "0 to 1.5 eV": 0.62}, "shares_at_the_fermi_level_percent": {"Zr 4d": 38, "Sc 3d": 33, "Al 3p": 11, "Ga 4p": 10, "Ga 4s": 1, "the rest": 6}, "states_at_the_fermi_level_per_eV_per_atom_of_its_element": {"Sc 3d": 0.74, "Zr 4d": 0.86, "Ga 4s": 0.027, "Ga 4p": 0.23, "Al 3p": 0.24}}, "structure": {"cell": {"a": 5.102, "b": 3.026, "c": 5.116, "beta": 106.68}, "sites": [["Sc", "1a", 0, 0, 0], ["Zr", "1g", 0.5, 0, 0.5], ["Ga", "1e", 0.5, 0.5, 0], ["Al", "1f", 0, 0.5, 0.5]], "relaxed_in": "r²SCAN", "starting_structure": "a calculated one from the Alexandria database"}, "ground_state": {"method": "r²SCAN", "program": "our DFT code", "energy_above_hull_meV_per_atom": 108, "magnetic_order": "antiferromagnetic"}, "notes_on_the_results": {"notes": ["Within 1.5 eV of the Fermi level the density of states, per eV and atom and averaged over about 0.1 eV, is highest (0.98) at −1.45 eV. Within 1.5 eV of the Fermi level it is lowest (0.50) at −0.80 eV.", "The remaining notes are on the crystal's structure and ground state.", "DFT often gives a metal weak moments that the real one lacks, so this one's may not be real."]}, "run_times": {"this_property": ["Our DFT code, r²SCAN single point with density of states (8 atoms, 360 k-points, 1,936-point k-mesh for the density of states, spin-polarised): 59 s on 16 vCPUs (AMD EPYC)."]}}